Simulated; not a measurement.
{"formula": "C10H14", "space_group": "P2_1/c", "property": "effective masses", "method": {"name": "r²SCAN+rVV10 without spin–orbit coupling or phonons, as the bare bands' conductivity masses, averaged over each edge's carriers at 300 K", "program": "The DFT code and BoltzTraP2 26.3.1", "known_error": "We have no test on crystals of molecules, whose masses depend strongly on the functional, and whose real carriers often hop as small polarons."}, "notes": ["A carrier's mass is the harmonic mean over directions.", "The distance to the next band is the least at one k-point, among the states within 0.1 eV of the edge.", "The remaining notes are on the crystal's structure and ground state.", "In a crystal of molecules, the gap in r²SCAN+rVV10 was typically 35 to 45% narrower than by G₀W₀ in our tests."], "structure": {"cell": {"a": 8.532, "b": 5.988, "c": 8.374, "beta": 110.53}, "sites": [["C", "4e", -0.0049, 0.1985, 0.4138], ["C", "4e", 0.134, 0.5445, 0.1537], ["C", "4e", 0.127, 0.1542, 0.5644], ["C", "4e", 0.2742, 0.592, 0.3189], ["C", "4e", 0.3903, 0.7216, 0.8032], ["H", "4e", -0.0074, 0.1457, 0.8468], ["H", "4e", 0.221, 0.6399, 0.4156], ["H", "4e", 0.2258, 0.2768, 0.6141], ["H", "4e", 0.3462, 0.0609, 0.8642], ["H", "4e", 0.3212, 0.5653, 0.7659], ["H", "4e", 0.445, 0.7373, 0.2068], ["H", "4e", 0.4924, 0.6924, 0.9239]], "relaxed_in": "r²SCAN+rVV10", "starting_structure": "a measured one from the Crystallography Open Database"}, "values": {"electron_mass_mₑ": 2.0, "electron_masses_by_direction_mₑ": {"along c": 1.0, "along b": 2.2, "normal to the bc plane": 23}, "electron_density_of_states_mass_mₑ": 2.5, "effective_density_of_conduction_states_at_300_K_per_cm3": 1e+20, "conduction_bottom_at": "Γ", "distance_to_the_next_conduction_band_eV": 0.36, "hole_mass_mₑ": 2.7, "hole_masses_by_direction_mₑ": {"along c": 1.6, "along b": 2.8, "normal to the bc plane": 8.8}, "hole_density_of_states_mass_mₑ": 2.8, "effective_density_of_valence_states_at_300_K_per_cm3": 1.2e+20, "valence_top_at": "Γ", "distance_to_the_next_valence_band_eV": 0.37}, "ground_state": {"method": "r²SCAN+rVV10", "program": "dft", "energy_above_hull_meV_per_atom": 83, "magnetic_order": "none"}, "notes_on_the_results": {"notes": ["The remaining notes are on the crystal's structure and ground state.", "Its volume ends 11% smaller and its cell's c ends 7% shorter than in the measured structure from which it began. The calculation leaves out thermal and zero-point expansion."]}, "run_times": {"this_property": ["r²SCAN+rVV10 single point with band energies, 5 runs (48 atoms, 24 k-points): from 10 s (bands at 46 k-points) to 20 s (bands at 320 k-points) on 16 vCPUs (AMD EPYC), summing to 75 s.", "BoltzTraP2, band interpolation and Boltzmann transport (48 atoms, 5 bands, 557 irreducible k-points): 6 s on 4 vCPUs (AMD EPYC).", "Together these used 20 vCPU-minutes."]}}